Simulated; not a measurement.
{"formula": "Fe2AlO2(BO3)", "space_group": "Pbam", "property": "orbital make-up of the electronic states", "method": {"name": "r²SCAN+U (U = 2.5 eV on Fe), with Löwdin's projections of the states", "program": "our DFT code", "known_error": "In our tests on eleven compounds of Cr to Ni, VASP's U, which acts on other orbitals than our DFT code's, gave the d states 1 to 9 points more of the valence edge, in one made the lowest empty state another band's, and moved the d states' centre up by up to 0.4 eV and the anion's p down by up to 0.6 in the five where those were compared, while another choice of orbitals often changes a share by 10 to 60% of itself."}, "notes": ["Our DFT code projects the states on free atoms' orbitals, made orthogonal by Löwdin's method, and our own script averages over energy, so counts and shares are approximate.", "A shell's centre is the mean energy of the middle 80% of its filled states, over all its element's atoms, and its marks are the means around their 10% and 90% points. Its count includes its share of the bonds, so a formally empty shell has one too.", "What a shell has below the lowest energy that is counted, as in the 2s bands of N, O and F, is left out, so its count can be short.", "Energies are from the valence-band top, and states are counted down to −12 eV. A shell may have gaps between its marks, so its centre is a mean and needn't be a level. Weight in a distant band can pull a mark far out, and the centre too.", "The U lowers the filled states of the shell that it acts on and raises the empty ones, so these figures depend on its size.", "The shares of the highest filled and the lowest empty state are means over any states that are degenerate with them. Those within 0.3 eV can differ, since a flatter band nearby can outweigh that state.", "The rest of the states lies in shells that aren't named, such as most elements' outer s, or in no orbital, as between the atoms. At the lowest empty state it is so large that the named shells are a poor description. Most metals' empty p shells aren't projected on, so their neighbours' counts and shares take in part of that weight.", "The remaining notes are on the crystal's structure and ground state.", "In our tests on oxides, the gap in r²SCAN with a U missed measured ones by 0.5 eV on average, and was about as often too wide as too narrow.", "r²SCAN+U can choose the wrong magnetic order, or give one to a crystal that really has none."], "caution": "The crystal's structure or ground state is in some doubt; see the notes after the results.", "structure": {"cell": {"a": 9.604, "b": 12.112, "c": 2.927}, "sites": [["Fe", "2a", 0, 0, 0], ["Fe", "2d", 0, 0.5, 0.5], ["Fe", "4g", 0.0094, 0.2714, 0], ["Al", "4h", 0.2411, 0.8851, 0.5], ["B", "4h", 0.2427, 0.1362, 0.5], ["O", "4g", 0.1146, 0.8591, 0], ["O", "4g", 0.1332, 0.4138, 0], ["O", "4h", 0.115, 0.6376, 0.5], ["O", "4h", 0.1684, 0.0383, 0.5], ["O", "4h", 0.1748, 0.2364, 0.5]], "relaxed_in": "r²SCAN+U (U = 2.5 eV on Fe)", "starting_structure": "a calculated one from the Materials Project"}, "values": {"filled_shells": {"Fe 3d": {"electrons_per_atom": 6.2, "centre_eV": -3.93, "lower_mark_eV": -6.8, "upper_mark_eV": -1.0}, "Al 3p": {"electrons_per_atom": 0.7, "centre_eV": -6.47, "lower_mark_eV": -8.8, "upper_mark_eV": -4.0}, "B 2p": {"electrons_per_atom": 1.0, "centre_eV": -7.14, "lower_mark_eV": -8.5, "upper_mark_eV": -4.2}, "O 2p": {"electrons_per_atom": 5.1, "centre_eV": -5.32, "lower_mark_eV": -8.5, "upper_mark_eV": -2.7}}, "shares_within_0.3_eV_of_the_valence_band_top_percent": {"Fe 3d": 93, "O 2p": 6, "the rest": 1}, "shares_within_0.3_eV_of_the_conduction_band_bottom_percent": {"Fe 3d": 85, "O 2p": 5, "B 2p": 1, "Al 3p": 1, "the rest": 8}, "shares_of_the_highest_filled_state_percent": {"Fe 3d": 94, "O 2p": 5, "the rest": 1}, "shares_of_the_lowest_empty_state_percent": {"Fe 3d": 49, "O 2p": 6, "the rest": 45}, "other_spins_edge_below_the_valence_band_top_eV": 0.44, "other_spins_edge_above_the_conduction_band_bottom_eV": 0.21, "top_and_bottom_have_opposite_spins": true}, "ground_state": {"method": "r²SCAN+U", "program": "our DFT code", "energy_above_hull_meV_per_atom": 1, "magnetic_order": "ferrimagnetic", "kind_of_order_is_decided_in_this_method": false}, "notes_on_the_results": {"notes": ["The remaining notes are on the crystal's structure and ground state.", "The lowest calculated mixture of competing phases rests on the fitted energy of Fe, with which that metal's compounds are usually off by 0.1 eV for each of its atoms, and seldom by over 0.3. Alloys and other metal-rich compounds of Fe are left out in r²SCAN+U, and one of them might lower the mixture.", "The magnetic order is undecided, since the lowest states are too close to rank with confidence.", "In rougher runs, whose k-points may differ, another magnetic order lies only 2.2 meV per Fe above the one that is given, and has a gap in r²SCAN+U that is about 0.6 eV wider.", "The electrons with a U may settle in several states, and this is the lowest that a search found in this cell."]}, "run_times": {"this_property": ["Our DFT code, r²SCAN+U single point with density of states (36 atoms, 81 k-points, 570-point k-mesh for the density of states, spin-polarised): 2.2 min on 16 vCPUs (AMD EPYC)."]}}